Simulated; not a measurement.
{"formula": "Co28Al", "space_group": "I-43m", "property": "magnetic moments under pressure", "method": {"name": "r²SCAN, from cells of slightly less and more volume with the shape and atoms relaxed, at 0 K", "program": "dft", "known_error": "In our tests of r²SCAN on three strongly magnetic metals, the net moment's fall with pressure was within 12% of the measured one in two of them, but three times too small in YFe₂, and in 29 crystals whose d ln m/d ln V was 1 or more, another meta-GGA found no magnetic order in half, and typically differed by a factor of two in the rest."}, "notes": ["The remaining notes are on the crystal's structure and ground state.", "r²SCAN puts the magnetic metals Cr, Fe and Co too low in energy beside many of their compounds, so one that has been made can seem unstable, most of all where that element is among its competing phases.", "r²SCAN can give a metal moments that are too large, or that the real one lacks, and can choose the wrong order."], "structure": {"cell": {"a": 8.591}, "sites": [["Co", "8c", 0.1851, 0.1851, 0.1851], ["Co", "24g", 0.091, 0.091, 0.7172], ["Co", "24g", 0.1415, 0.1415, 0.4593], ["Al", "2a", 0, 0, 0]], "relaxed_in": "r²SCAN", "starting_structure": "a calculated one from the Open Quantum Materials Database"}, "values": {"log_moment_slope_with_log_volume": 0.49, "hydrostatic_bulk_modulus_GPa": 215}, "ground_state": {"method": "r²SCAN", "program": "dft", "energy_above_hull_meV_per_atom": 45, "magnetic_order": "ferromagnetic"}, "notes_on_the_results": {"notes": ["With 2% less and more volume (steps of 0.02 in ln V), and the shape and atoms relaxed, in the same magnetic order, the pressure changes by +4.52 and −4.09 GPa, which is a bulk modulus of 215 GPa.", "The integral of the spin density's size, which is 2.01 μB per atom, changes by −0.98% when squeezed and by +1.00% when stretched, so d ln m/d ln V is 0.49. The net moment changes by −0.397 and +0.427 μB per formula unit."]}, "run_times": {"this_property": ["r²SCAN relaxation in a fixed cell, 3 runs (29 atoms, 7×7×7 k-mesh, spin-polarised): from 2.1 min to 2.5 min (both of those: 3 steps) on 16 vCPUs (Intel Xeon), summing to 6.9 min."]}}